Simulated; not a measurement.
{"formula": "ZrPdAu2", "space_group": "Pmmn", "property": "plasma frequency and Fermi velocity", "method": {"name": "r²SCAN", "program": "The DFT code and BoltzTraP2 26.3.1", "known_error": "In our tests on 28 metals, its plasma frequencies missed the measured ones by 13% in the median and were mostly too high, most of all in the magnets Fe and FeSn, at 1.7 and 2.6 times the measured."}, "notes": ["BoltzTraP2 interpolated the bands from 4536 irreducible k-points. The sums over the Fermi surface are at 300 K, without spin–orbit coupling. The plasma frequency is Drude's, unscreened. All electrons are taken to have one mean free path λ, which isn't calculated. Correlations that make electrons heavier are left out."], "structure": {"origin_choice": 2, "cell": {"a": 4.838, "b": 5.743, "c": 5.036}, "sites": [["Zr", "2a", 0.25, 0.25, 0.1484], ["Pd", "2b", 0.25, 0.75, 0.1525], ["Au", "4e", 0.25, 0.5037, 0.6592]], "relaxed_in": "r²SCAN", "starting_structure": "a calculated one from the Open Quantum Materials Database"}, "values": {"plasma_frequency_eV": 4.1, "rms_fermi_velocity_1e5_m_per_s": 5.12, "resistivity_times_mean_free_path_1e-16_ohm_m2": 16.7, "lowest_plasma_frequency_eV": 3.23, "highest_plasma_frequency_eV": 5.17, "resistivity_times_mean_free_path_along_best_axis_1e-16_ohm_m2": 11.0, "resistivity_times_mean_free_path_along_worst_axis_1e-16_ohm_m2": 25.0}, "ground_state": {"method": "r²SCAN", "program": "dft", "energy_above_hull_meV_per_atom": 0, "magnetic_order": "none"}, "notes_on_the_results": {"notes": ["The plasma frequency is 5.17 eV along b, 3.64 along a and 3.23 along c, with a root mean square of 4.10. On their own k-mesh, these sums have 0.43 states per eV and atom at the Fermi level.", "The resistivity times λ is 11.0 × 10⁻¹⁶ Ω m² along b, 20.6 along a and 25.0 along c, with a harmonic mean of 16.7."]}, "run_times": {"this_property": ["r²SCAN single point with band energies (8 atoms, 300 k-points, bands at 100 k-points): 16 s on 4 vCPUs (AMD EPYC).", "r²SCAN single point with band energies, 12 runs (8 atoms, 300 k-points): from 8 s (bands at 250 k-points) to 25 s (bands at 1,134 k-points) on 16 vCPUs (AMD EPYC), summing to 3.3 min.", "BoltzTraP2, band interpolation and Boltzmann transport, 4 runs (8 atoms, 5 bands): from 7 s (100 irreducible k-points) to 22 s (1,620 irreducible k-points) on 4 vCPUs (AMD EPYC), summing to 44 s.", "BoltzTraP2, band interpolation and Boltzmann transport (8 atoms, 5 bands, 4,536 irreducible k-points): 91 s on 32 vCPUs (AMD EPYC).", "Together these used 1.8 vCPU-hours."]}}